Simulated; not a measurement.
{"material": "amorphous Ge₂₅Se₄₆S₂₉", "nominal_atomic_percent": {"Ge": 25.0, "S": 29.0, "Se": 46.0}, "how_its_cells_were_made": "A learned potential (a NEP) cooled 6 melts of about 100 atoms (starting temperature 1200 K) at 0.7 K/ps, under 0.3 GPa, and another, PET-MAD, annealed them. VASP, in r²SCAN+rVV10 without spin, then relaxed each glass's atoms and volume at 0 K. The melts were cooled under a load, which was chosen to bring six trial glasses near their measured densities. So fast a quench leaves more disorder than a real glass has, and the composition may really crystallise or unmix.", "cell": "Number 3 of 6. One cell's values scatter about the glass's.", "atoms_in_the_cell": {"Ge": 25, "S": 29, "Se": 46}, "structure": {"method": "A learned potential's quench, last relaxed in r²SCAN+rVV10 by our DFT code.", "cubic_cell_side_angstrom": 14.304, "positions_angstrom": {"Ge": [[1.73, 2.53, 2.66], [2.12, 13.04, 7.29], [7.27, 7.78, 3.55], [4.59, 11.48, 14.09], [13.93, 1.38, 10.52], [2.48, 9.99, 9.18], [3.93, 7.26, 3.7], [13.03, 7.57, 1.19], [0.57, 7.21, 4.0], [13.97, 10.57, 7.46], [3.36, 4.31, 11.68], [13.44, 9.11, 10.58], [12.33, 4.11, 8.9], [7.07, 13.82, 13.5], [7.78, 14.28, 3.59], [5.26, 9.58, 11.1], [1.9, 9.17, 1.46], [1.12, 13.71, 3.99], [9.3, 14.03, 6.58], [5.81, 3.83, 9.36], [2.38, 3.75, 0.06], [2.89, 1.74, 9.4], [11.37, 7.72, 4.28], [8.86, 3.22, 7.46], [9.85, 6.21, 1.65]], "S": [[1.4, 9.16, 7.41], [14.03, 12.4, 2.8], [3.65, 2.53, 13.0], [0.8, 2.95, 4.64], [2.23, 5.59, 13.12], [8.63, 8.08, 1.78], [13.55, 12.7, 12.48], [1.09, 9.33, 3.52], [0.11, 12.65, 8.16], [2.19, 12.2, 5.23], [1.66, 0.44, 10.76], [13.52, 3.16, 11.87], [6.25, 13.87, 5.17], [8.01, 4.21, 9.3], [14.22, 6.01, 2.26], [8.82, 1.14, 8.24], [12.37, 9.72, 8.73], [3.33, 3.96, 2.07], [9.83, 7.7, 9.4], [3.95, 8.39, 9.7], [10.68, 5.67, 3.64], [9.68, 0.65, 4.6], [5.17, 13.6, 0.31], [12.81, 10.58, 5.52], [3.5, 7.64, 1.53], [11.18, 13.08, 7.27], [11.66, 9.38, 12.0], [7.56, 1.57, 12.69], [11.48, 6.39, 0.1]], "Se": [[13.9, 1.07, 4.8], [0.2, 8.79, 14.09], [5.71, 2.8, 6.11], [4.51, 9.05, 5.11], [12.17, 12.66, 5.29], [7.54, 12.45, 6.29], [9.29, 13.17, 10.92], [3.81, 11.84, 8.43], [9.04, 13.24, 0.44], [5.2, 1.58, 9.96], [2.58, 11.42, 1.07], [9.86, 8.93, 5.66], [13.73, 6.04, 8.62], [9.26, 2.57, 1.61], [10.62, 7.5, 11.48], [0.37, 2.67, 0.72], [8.14, 12.25, 2.37], [7.76, 3.68, 5.43], [7.08, 1.79, 2.22], [5.41, 5.34, 11.15], [8.17, 7.32, 5.68], [2.86, 0.47, 2.84], [2.62, 1.05, 7.12], [4.15, 11.61, 11.74], [12.45, 13.85, 10.93], [7.64, 7.72, 9.42], [2.35, 6.05, 5.0], [12.82, 13.91, 1.66], [13.42, 2.06, 8.32], [11.95, 9.17, 2.52], [12.18, 12.53, 14.2], [10.86, 4.44, 7.06], [8.54, 4.53, 0.58], [6.39, 9.98, 0.03], [4.74, 4.54, 7.35], [13.23, 7.27, 5.68], [2.09, 3.95, 9.69], [14.25, 6.84, 10.75], [1.06, 10.46, 11.04], [7.0, 12.86, 11.29], [6.1, 9.86, 3.62], [11.53, 3.74, 11.11], [5.41, 8.27, 13.06], [9.6, 0.93, 12.24], [7.33, 10.02, 10.05], [5.83, 5.91, 3.29]]}}, "density": {"method": "The volume that VASP's r²SCAN+rVV10 gave after the learned potential's quench.", "known_error": "It was about 4% under the measured density in 32 chalcogenide glasses and films.", "g_per_cm3": 3.62}, "thermal_conductivity": {"method": "Calculated by the harmonic theory of Allen and Feldman, in r²SCAN+rVV10 without spin, by our plane-wave PAW DFT code. That relaxed the cell's atoms again at its volume, to 0.003 eV/Å, and found its force constants by perturbation theory, at 300 eV and Γ. They were interpolated to 4×4×4 wavevectors, with the long-ranged forces of the Born charges. A mode's diffusivity sums its couplings to the others by the heat flux, and we gave that sum's delta function a Gaussian's standard deviation of 0.48 meV, which is four spacings of the lower half of the modes. The modes have Bose–Einstein statistics, and the structure is frozen at every temperature. Anharmonicity, the long free paths of sound waves, any electrons' heat and a film's interfaces are left out.", "known_error": "It usually reads low, and it failed its check on changes. For about 35 chalcogenide glasses and films at room temperature, it gave a median of about 0.75 of the measured value, and 0.6 to 1.15 for eight in ten. Most bulk selenides read about 0.7, as did Ge₂Sb₂Te₅, the best-measured film, while one laboratory's films and two Te-rich glasses mostly read high. It followed the changes among bulk Ge–Ga–Se glasses, but among like tellurides it did worse than assuming none. Other temperatures are unchecked, and many such glasses soften or crystallise below 600 K.", "at_300_k_w_per_m_k": 0.142, "along_x_y_and_z_at_300_k_w_per_m_k": [0.187, 0.105, 0.135], "by_temperature_w_per_m_k": {"100 K": 0.123, "150 K": 0.133, "200 K": 0.138, "250 K": 0.141, "300 K": 0.142, "400 K": 0.144, "500 K": 0.145, "600 K": 0.145}}, "dielectric_response": {"method": "Perturbation theory in r²SCAN+rVV10 by our DFT code, on one shifted k-point, with the ions' part from the harmonic modes at Γ. One soft mode can dominate that part in a cell.", "known_error": "These weren't checked against measurements, and defect levels in a quenched cell's gap can inflate them. In 99 chalcogenide cells the electronic constant was a median 6% above that of a method in VASP, and the static one 9%.", "electronic_dielectric_constant": 5.53, "static_dielectric_constant": 7.14, "mean_born_charges_e": {"Ge": 2.44, "S": -1.18, "Se": -0.58}}, "run_times": ["r²SCAN+rVV10 relaxation, perturbation theory with a field and Allen–Feldman sums in our DFT code (100 atoms): 802 s on 16 vCPUs (AMD EPYC)."]}